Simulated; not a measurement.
{"formula": "MgCr7(SO4)12", "space_group": "P1", "property": "magnetic ground state among collinear orders", "method": {"name": "r²SCAN+U (U = 1 eV on Cr)", "program": "dft", "known_error": "On oxides and halides with a U in our tests, it told rightly whether a magnet has a net moment or is an antiferromagnet in 158 of 184, missed measured ordered moments by 0.3 μB on average, and gave an order to 10 of 11 that really have none. Its competing phases and elements may have used any of our builds. Put on one zero, their energies agreed within 0.13 meV per atom in nine of ten, but about one magnetic run in fifty ended in another state."}, "notes": ["The moments are spins alone, and a site's is that within a sphere whose radius is about 0.4 of its atom's shortest bond.", "A label such as Cr1 counts that element's sites, in the structure's order.", "The polarisation is averaged over about 0.1 eV."], "caution": "Some of these results are doubtful; see the notes after them.", "values": {"magnetic_order": "ferromagnetic", "kind_of_order_is_decided_in_this_method": false, "net_moment_μB_per_formula_unit": 20.0, "magnetisation_T": 0.28, "site_moments_μB": {"Cr1": 2.43, "Cr2": 2.28, "Cr3": 2.39, "Cr4": 2.43, "Cr5": 2.35, "Cr6": 2.26, "Cr7": 2.41}, "spin_polarisation_at_fermi_level_percent": 100, "whole_band_gap_of_the_insulating_spin_eV": 4.36, "list_of_orders": [{"order": "parallel spins", "energy_meV_per_magnetic_atom": 0}, {"order": "spins opposed in none of the Cr2–Cr7 pairs at 4.51 Å, all of the Cr1–Cr4 pairs at 4.52 Å, all of the Cr1–Cr6 pairs at 4.73 Å and all of the Cr1–Cr2 pairs at 4.74 Å", "energy_meV_per_magnetic_atom": 0.8}, {"order": "spins opposed in none of the Cr2–Cr7 pairs at 4.51 Å, all of the Cr1–Cr4 pairs at 4.52 Å, none of the Cr1–Cr6 pairs at 4.73 Å and all of the Cr1–Cr2 pairs at 4.74 Å", "energy_meV_per_magnetic_atom": 1.7}, {"order": "spins opposed in all of the Cr2–Cr7 pairs at 4.51 Å, all of the Cr1–Cr4 pairs at 4.52 Å, all of the Cr1–Cr6 pairs at 4.73 Å and all of the Cr1–Cr2 pairs at 4.74 Å", "energy_meV_per_magnetic_atom": 3.2}]}, "structure": {"cell": {"a": 8.135, "b": 8.753, "c": 14.089, "alpha": 74.42, "beta": 89.98, "gamma": 62.32}, "sites": [["Mg", "1a", -0.0001, 0, 0.0006], ["Cr", "1a", 0.1871, 0.6219, 0.3966], ["Cr", "1a", 0.2325, 0.533, 0.7445], ["Cr", "1a", 0.4293, 0.1439, 0.1407], ["Cr", "1a", 0.4942, 0.0094, 0.4981], ["Cr", "1a", 0.6926, 0.6178, 0.8968], ["Cr", "1a", 0.7347, 0.5315, 0.2446], ["Cr", "1a", 0.9264, 0.1437, 0.6445], ["S", "1a", 0.0456, 0.3278, 0.4476], ["S", "1a", 0.3763, 0.8246, 0.6953], ["S", "1a", 0.4431, 0.8243, 0.3405], ["S", "1a", 0.4482, 0.8202, 0.0504], ["S", "1a", 0.4775, 0.3292, 0.2993], ["S", "1a", 0.4808, 0.3297, 0.589], ["S", "1a", 0.5448, 0.3292, 0.9452], ["S", "1a", 0.8793, 0.8217, 0.1985], ["S", "1a", 0.9403, 0.8256, 0.5515], ["S", "1a", 0.9419, 0.8213, 0.8412], ["S", "1a", 0.9798, 0.3275, 0.7996], ["S", "1a", 0.9845, 0.3267, 0.0906], ["O", "1a", 0.0016, 0.6828, 0.649], ["O", "1a", 0.0164, 0.8355, 0.137], ["O", "1a", 0.0134, 0.157, 0.0798], ["O", "1a", 0.035, 0.1575, 0.8754], ["O", "1a", 0.0832, 0.7772, 0.485], ["O", "1a", 0.0836, 0.4675, 0.4668], ["O", "1a", 0.1222, 0.3846, 0.8106], ["O", "1a", 0.1315, 0.6838, 0.8296], ["O", "1a", 0.1593, 0.3103, 0.1338], ["O", "1a", 0.2014, 0.9977, 0.6733], ["O", "1a", 0.219, 0.1533, 0.4694], ["O", "1a", 0.2786, 0.8362, 0.0067], ["O", "1a", 0.2909, 0.4714, 0.308], ["O", "1a", 0.2945, 0.7777, 0.3272], ["O", "1a", 0.3371, 0.3798, 0.655], ["O", "1a", 0.3394, 0.6838, 0.6757], ["O", "1a", 0.3948, 0.9959, 0.264], ["O", "1a", 0.4087, 0.3121, 0.011], ["O", "1a", 0.4156, 0.9938, 0.0631], ["O", "1a", 0.421, 0.4717, 0.4914], ["O", "1a", 0.4552, 0.8449, 0.44], ["O", "1a", 0.4557, 0.7738, 0.7994], ["O", "1a", 0.4626, 0.3825, 0.84], ["O", "1a", 0.4671, 0.309, 0.1997], ["O", "1a", 0.5088, 0.8451, 0.6288], ["O", "1a", 0.508, 0.681, 0.1509], ["O", "1a", 0.5137, 0.1564, 0.577], ["O", "1a", 0.5292, 0.1556, 0.3753], ["O", "1a", 0.5766, 0.4746, 0.9629], ["O", "1a", 0.5981, 0.7683, 0.9874], ["O", "1a", 0.6247, 0.3778, 0.3132], ["O", "1a", 0.6299, 0.6794, 0.3335], ["O", "1a", 0.6556, 0.3092, 0.6339], ["O", "1a", 0.7037, 0.9962, 0.1739], ["O", "1a", 0.7175, 0.1605, 0.9657], ["O", "1a", 0.7653, 0.8452, 0.5074], ["O", "1a", 0.7912, 0.4703, 0.808], ["O", "1a", 0.7989, 0.7688, 0.8229], ["O", "1a", 0.8392, 0.6816, 0.1792], ["O", "1a", 0.8407, 0.3815, 0.1574], ["O", "1a", 0.8885, 0.9965, 0.7652], ["O", "1a", 0.9064, 0.9987, 0.5641], ["O", "1a", 0.9113, 0.308, 0.5127], ["O", "1a", 0.9217, 0.4706, 0.9926], ["O", "1a", 0.9472, 0.7724, 0.3055], ["O", "1a", 0.9525, 0.8358, 0.9402], ["O", "1a", 0.9653, 0.3117, 0.6986], ["O", "1a", 0.9675, 0.3794, 0.3427]], "relaxed_in": "r²SCAN+U (U = 1 eV on Cr)", "starting_structure": "a calculated one from the Alexandria database"}, "ground_state": {"method": "r²SCAN+U", "program": "dft", "energy_above_hull_meV_per_atom": 8}, "notes_on_the_results": {"notes": ["By their coarse meshes of k-points, the list's energies can be several meV off.", "The magnetic order is undecided, since the lowest states are too close to rank with confidence. One of them has a net moment of 8.0 μB per formula unit, and the values are for another.", "This is the lowest state found from 49 collinear starts. The list's distances and energies, per Cr, are from rougher runs with fewer k-points, on the structure relaxed from parallel spins. The list leaves out further states, from +1.9 up.", "The electrons with a U may settle in several states, and this is the lowest that a search found in this cell.", "The ground state's Fermi level lies less than 0.1 eV below a gap of about 3.0 eV, with 1 hole between them for every 68 atoms. A functional without exact exchange, or a high symmetry, can spread out a carrier that the real crystal traps. It is a half-metal, with its gap in the minority spin.", "The crystal comes out as a metal with its U, which suits insulators: a U favours moments, and an order of charges or orbitals that would open a gap can be missed."]}}